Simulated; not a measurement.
{"formula": "YPd3", "space_group": "P6_3/mmc", "property": "orbital make-up of the electronic states", "method": {"name": "r²SCAN, with Löwdin's projections of the states", "program": "our DFT code", "known_error": "In our tests on 61 crystals, our DFT code and VASP agreed within 0.05 eV on a centre and 1 point on a share nine times in ten, but another choice of orbitals often changes a share by 10 to 60% of itself, and typically moves a centre by 0.1 eV, or by 0.3 for an early metal's d and 0.7 for a metal's p."}, "notes": ["Our DFT code projects the states on free atoms' orbitals, made orthogonal by Löwdin's method, and our own script averages over energy, so counts and shares are approximate.", "A shell's centre is the mean energy of the middle 80% of its filled states, over all its element's atoms, and its marks are the means around their 10% and 90% points. Its count includes its share of the bonds, so a formally empty shell has one too.", "Energies are from the Fermi level, and states are counted down to −12 eV, or −17 for Y 4d. A shell may have gaps between its marks, so its centre is a mean and needn't be a level. Weight in a distant band can pull a mark far out, and the centre too.", "Densities of states are of both spins, and are converged to about 5%, except beside narrow peaks and in dips. Those at the Fermi level are averaged over about 0.1 eV, so beside a steep edge they take in its tail.", "The d shell of Y is wide enough to take in part of the neighbours' states, so its weight in the filled states and at the Fermi level can be too high."], "caution": "Some of these results are doubtful; see the notes after them.", "values": {"filled_shells": {"Y 4d": {"electrons_per_atom": 1.9, "centre_eV": -2.72, "lower_mark_eV": -4.4, "upper_mark_eV": -0.6}, "Pd 4d": {"electrons_per_atom": 9.4, "centre_eV": -2.63, "lower_mark_eV": -4.2, "upper_mark_eV": -1.0}}, "states_at_the_fermi_level_per_eV_per_atom": 0.28, "mean_states_per_eV_per_atom_in_ranges_from_the_fermi_level": {"−1.5 to 0 eV": 1.04, "−0.3 to 0 eV": 0.28, "0 to 0.3 eV": 0.26, "0 to 1.5 eV": 0.26}, "shares_at_the_fermi_level_percent": {"Y 4d": 32, "Pd 4d": 25, "the rest": 43}, "states_at_the_fermi_level_per_eV_per_atom_of_its_element": {"Y 4d": 0.35, "Pd 4d": 0.093}}, "structure": {"cell": {"a": 5.845, "c": 4.684}, "sites": [["Y", "2c", "1/3", "2/3", 0.25], ["Pd", "6h", 0.8387, 0.6774, 0.25]], "relaxed_in": "r²SCAN", "starting_structure": "a calculated one from the Alexandria database"}, "ground_state": {"method": "r²SCAN", "program": "our DFT code", "energy_above_hull_meV_per_atom": 27, "magnetic_order": "none"}, "notes_on_the_results": {"notes": ["Within 1.5 eV of the Fermi level the density of states, per eV and atom and averaged over about 0.1 eV, is highest (2.45) at the lower end of that range. Within 1.5 eV of the Fermi level it is lowest (0.18) at +0.45 eV.", "The rest of the states lies in shells that aren't named, such as most elements' outer s, or in no orbital, as between the atoms. At the Fermi level it is so large that the named shells are a poor description. Most metals' empty p shells aren't projected on, so their neighbours' counts and shares take in part of that weight.", "The remaining notes are on the crystal's structure and ground state.", "The crystal lies 27 meV per atom above another structure of this formula, a measured one (COD 1522384) in space group Pm-3m."]}, "run_times": {"this_property": ["Our DFT code, r²SCAN single point with density of states (8 atoms, 392 k-points, 2,366-point k-mesh for the density of states): 65 s on 4 vCPUs (Intel Xeon)."]}}